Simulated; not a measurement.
{"formula": "BaAg2TeSe4", "space_group": "I222", "property": "Bader charges", "method": {"name": "r²SCAN+rVV10, with Bader's analysis of the density", "program": "our DFT code", "known_error": "In our tests on over 100 crystals, our DFT code's and VASP's mean charges of an element differed by 0.01 e in the median, and by about 0.3 e at most, in perchlorates, where our DFT code's match a calculation with all the electrons."}, "notes": ["A Bader charge is not an oxidation state: in a salt it's usually smaller, and in an alloy it also counts how the atoms share the space.", "Our own script averages the atoms' charges, and gives any maximum of the density on a bond between two like atoms of a non-metal or metalloid to those atoms.", "Electrons between the atoms, as in an electride, count as an atom's unless the density has a maximum there.", "The values leave out spin–orbit coupling.", "The remaining notes are on the crystal's structure and ground state.", "r²SCAN+rVV10 puts Cu's and Ag's filled d levels too high, so such a compound's gap is typically 0.6 to 1.1 eV too narrow, and can close."], "values": {"mean_charges_e": {"Ag": 0.28, "Ba": 1.49, "Te": 0.81, "Se": -0.71}, "mean_basin_volumes_Å3": {"Ag": 22.7, "Ba": 27.7, "Te": 26.1, "Se": 31.9}}, "structure": {"cell": {"a": 7.12, "b": 7.593, "c": 8.395}, "sites": [["Ag", "4i", 0, 0, 0.321], ["Ba", "2b", 0.5, 0, 0], ["Te", "2d", 0, 0.5, 0], ["Se", "8k", 0.2152, 0.293, 0.1879]], "relaxed_in": "r²SCAN+rVV10", "starting_structure": "a calculated one from the Alexandria database"}, "ground_state": {"method": "r²SCAN+rVV10", "program": "our DFT code", "energy_above_hull_meV_per_atom": 126, "magnetic_order": "none"}, "run_times": {"this_property": ["Our DFT code, r²SCAN+rVV10 single point with Bader charges (8 atoms, 192 k-points): 32 s on 4 vCPUs (AMD EPYC)."]}}